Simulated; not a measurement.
{"formula": "LiPuCl6", "space_group": "P-31m", "property": "magnetic ordering temperature, exchange couplings and magnons", "method": {"name": "r²SCAN+rVV10 fit to collinear orders' energies, with a classical Monte Carlo", "program": "The DFT code and UppASD 6.0.2", "known_error": "Our tests had too few crystals with such spins to give its error."}, "notes": ["These values belong to the calculated collinear order, which may well not be the real one, and another order would have others.", "The couplings are from the energies of collinear orders, with the relaxed crystal held. 14 runs were made, in cells of up to 32 atoms. The k-meshes have 24 to 75 points.", "The Curie–Weiss temperature is much rougher than an ordering temperature, and can have the wrong sign where couplings compete.", "With the same couplings, quantum spins S would have mean-field and Curie–Weiss temperatures (S + 1)/S times as large as these classical ones.", "The remaining notes are on the crystal's structure and ground state.", "A partly filled 5f shell has several states in r²SCAN, and a calculation can end in one that is up to 0.1 eV per atom above the lowest, with another gap and another ranking of the magnetic orders.", "r²SCAN puts the filled 5f levels of plutonium too high and the empty ones too low, so the real gap may be much wider than r²SCAN's, as it was by 1.5 to 2 eV in our tests of three dioxides.", "r²SCAN+rVV10 can choose the wrong magnetic order, or give one to a crystal that really has none."], "caution": "Some of these results are doubtful; see the notes after them.", "values": {"neel_temperature_K": null}, "structure": {"cell": {"a": 6.217, "c": 6.411}, "sites": [["Li", "1a", 0, 0, 0], ["Pu", "1b", 0, 0, 0.5], ["Cl", "6k", 0.3165, 0, 0.2555]], "relaxed_in": "r²SCAN+rVV10", "starting_structure": "a calculated one from the Alexandria database"}, "ground_state": {"method": "r²SCAN+rVV10", "program": "dft", "energy_above_hull_meV_per_atom": 101, "magnetic_order": "antiferromagnetic", "kind_of_order_is_decided_in_this_method": false}, "notes_on_the_results": {"notes": ["Because of the f moments of Pu, none of the figures below is given as a value.", "They are fitted to E = −Σ J e·e over pairs of unit vectors, so a positive J favours parallel spins. There are 4 couplings, out to 8.9 Å, which take in those of longer bonds. Of the couplings, 1 is too small to tell from none, and taken as none. The fit misses the energies by 0.00 meV per spin, where those energies span 0.78 meV per spin. The spins are Pu 3.0 μB, by the orders' net moments. Spin–orbit coupling is left out, and the functional describes the f moments of Pu badly, so what follows may be far from the truth.", "The chief couplings in meV, each with the first atom's number of such neighbours and how their spins lie: Pu–Pu −0.12 (6 at 6.22 Å, 67% opposed), +0.01 (2 at 6.41 Å, parallel), −0.06 (6 at 8.93 Å, 67% opposed).", "All of one atom's couplings add up to: Pu +0.39 meV. In such a sum each counts as positive where it favours this order. In the model, parallel spins lie 0.73 meV per spin above this order, with the structure held.", "Cooled in UppASD, the model ends in a spiral or canted state, 0.18 meV per spin below this order. That gain is 47.5% of the cooled state's energy. In that state the Pu–Pu pairs at 6.22 Å that are parallel in this order have a mean cosine of −0.50, and the Pu–Pu pairs at 8.93 Å that are parallel in this order have a mean cosine of −1.00.", "In a classical Monte Carlo (UppASD) the cooled state orders at 2.0 K, against 2.9 K in mean field. That state isn't the collinear order that was calculated. The order's stiffness depends on distant couplings, which stand in for all longer ones, so the Monte Carlo's figure is rough. The Curie–Weiss temperature is −4.1 K for these classical spins.", "The remaining notes are on the crystal's structure and ground state.", "The ground state's moments on plutonium are the spins alone, without the orbital moments that spin–orbit coupling brings. The real moments on plutonium, and their order, may be quite different, or they may vanish.", "The magnetic order is undecided, since the lowest states are too close to rank with confidence.", "The gap depends on the order: in r²SCAN+rVV10 and on the same k-points, another state, with a net moment of 3.0 μB per formula unit, has a gap that is 0.11 eV narrower."]}, "run_times": {"this_property": ["r²SCAN+rVV10 single point, 14 runs (spin-polarised): from 23 s (16 atoms, 75 k-points) to 3.3 min (32 atoms, 24 k-points) on 16 vCPUs, summing to 20 min.", "UppASD, classical Heisenberg Monte Carlo temperature scan with the model's ground state (2 spins and 14 couplings per cell, supercells of some thousands of spins): 31 s on 16 vCPUs (AMD EPYC).", "Together these used 5.5 vCPU-hours."]}}